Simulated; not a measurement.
{"formula": "Sc3TiNi4", "space_group": "P4/mmm", "property": "relaxed structure and formation energy", "method": {"name": "r²SCAN", "program": "dft", "known_error": "On alloys and other crystals with few anions or none in our tests, it missed measured formation enthalpies by 0.05 eV per atom and volumes by 1.5% on average. Its competing phases and elements may have used one too. Put on one zero, their energies agreed within 0.13 meV per atom in nine of ten, but about one magnetic run in fifty ended in another state."}, "notes": ["A learned potential took the relaxation's first steps, and DFT finished it. No distortion of lower symmetry was looked for, except any that an order of spins or orbitals brings, so the crystal may be unstable against one.", "The hull is built from a list of measured and predicted phases of these elements, in the same method. Most of those were relaxed by a learned potential and then loosely by DFT, which in a few left the potential's cell as it was.", "In our tests the cohesive energies of 22 transition metals missed by 0.4 eV per atom on average, and a compound carries its elements' errors in proportion.", "The states at the Fermi level are averaged over about 0.1 eV.", "A label such as Sc1 counts that element's sites, in the structure's order.", "Our list of phases has no other structure of this formula, so none was compared."], "structure": {"cell": {"a": 3.103, "c": 12.503}, "sites": [["Sc", "1a", 0, 0, 0], ["Sc", "2g", 0, 0, 0.2542], ["Ti", "1b", 0, 0, 0.5], ["Ni", "2h", 0.5, 0.5, 0.129], ["Ni", "2h", 0.5, 0.5, 0.3944]], "relaxed_in": "r²SCAN", "before_relaxation": {"source": "a calculated one from the Alexandria database", "space_group": "P4/mmm", "cell": {"a": 3.127, "c": 12.589}, "sites": [["Sc", "1a", 0, 0, 0], ["Sc", "2g", 0, 0, 0.2557], ["Ti", "1b", 0, 0, 0.5], ["Ni", "2h", 0.5, 0.5, 0.129], ["Ni", "2h", 0.5, 0.5, 0.3943]]}}, "values": {"formation_energy_eV_per_atom": -0.437, "energy_above_hull_meV_per_atom": 23, "cohesive_energy_eV_per_atom": 4.86, "band_gap_eV": 0.0, "states_at_fermi_level_per_eV_per_atom": 0.64, "unenhanced_sommerfeld_coefficient_mJ_per_K2_per_mol_of_atoms": 1.51, "density_g_per_cm3": 5.76, "volume_Å3_per_atom": 15.05, "magnetic_order": "none", "dimensions_of_bonding": 3, "is_polar": false, "nearest_neighbours_Å": {"Ti–Ni": 2.56, "Sc–Ni": 2.7}, "neighbours": {"Sc1": "8 Ni at 2.72 Å and 6 Sc (4 at 3.10 and 2 at 3.18 Å)", "Sc2": "8 Ni (4 at 2.70 and 4 at 2.81 Å), 1 Ti at 3.07 Å and 5 Sc (4 at 3.10 and 1 at 3.18 Å)", "Ti": "8 Ni at 2.56 Å, 2 Sc at 3.07 Å and 4 Ti at 3.10 Å", "Ni1": "8 Sc (4 at 2.70 and 4 at 2.72 Å) and 4 Ni at 3.10 Å", "Ni2": "4 Ti at 2.56 Å, 5 Ni (1 at 2.64 and 4 at 3.10 Å) and 4 Sc at 2.81 Å"}, "lowest_mixture_of_other_formulas": [{"formula": "Sc2TiNi3", "space_group": "Immm", "share_of_atoms": 0.75, "formation_energy_eV_per_atom": -0.458, "structure_is_by_analogy": true}, {"formula": "ScNi", "space_group": "Pm-3m", "share_of_atoms": 0.25, "formation_energy_eV_per_atom": -0.466, "structure_is_from": "the Materials Project"}], "energy_above_that_mixture_meV_per_atom": 23}, "notes_on_the_results": {"notes": ["The formation energy is relative to hcp Sc (ferromagnetic in r²SCAN, unlike the real metal; the moments lower it by about 40 meV per atom), ω-Ti (lower in r²SCAN than its usual form) and ferromagnetic fcc Ni.", "The relaxed crystal is itself among the listed phases, one from Alexandria.", "No lower state came from starting with parallel or opposed spins."]}, "run_times": {"relaxation_and_ground_state": ["The learned potential PET-OMat, first guess at the structure, which DFT may not use (8 atoms): 14 s on 4 vCPUs (AMD EPYC).", "r²SCAN single point, 11 runs: from 6 s (8 atoms, 256 k-points, spin-polarised, light settings) to 72 s (16 atoms, 128 k-points, spin-polarised, light settings) on 4 vCPUs, summing to 3.7 min.", "r²SCAN relaxation, 2 runs (8 atoms): 10 s (288 k-points, 5 steps) and 16 s (726 k-points, 4 steps) on 4 vCPUs (AMD EPYC 9R45).", "r²SCAN single point with band energies (8 atoms, 392 k-points, bands at 198 k-points): 14 s on 4 vCPUs (AMD EPYC 9R45).", "Together these used 18 vCPU-minutes."]}}